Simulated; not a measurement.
{"material": "amorphous Hf₆₈Al₃₂ oxynitride with 15% N", "family": "amorphous high-κ oxides", "design": {"base": "Hf", "second": "Al", "second_percent": 32, "third": null, "third_percent": 0, "fourth": null, "fourth_percent": 0, "nitrogen": 15}, "nominal_atomic_percent": {"Al": 11.8, "Hf": 25.08, "N": 9.47, "O": 53.65}, "method": "One cell of this glass, which learned potentials quenched from the melt and DFT then relaxed. One cell's values scatter about the glass's. Springs kept the hot anions from pairing. So fast a quench leaves more disorder than a real glass has, and the composition may really crystallise or unmix. VASP then calculated the cells in r²SCAN+rVV10 at one k-point, without spin. A cell counts as relaxed if no force is over 0.15 eV/Å. A learned potential proposes how the ions follow a strain or a field, and directions in which it slides are pinned. That can leave one cell's modulus a fifth too high. The moduli are Voigt's averages, an upper bound. Neighbours are counted within 1.32 times the cation's usual distance to its three nearest anions, and their means are over the cations. The mean bond length averages each kind of bond's median. The formation energy is from the elements' crystals and molecules, whose runs had their own cutoff and k-meshes, with no correction. The electrons' responses are plain r²SCAN's. The spectrum is of independent electrons on a finer mesh, with the empty bands raised by HSE06's shift. Tauc's line is fitted where α is 30,000 to 200,000 per cm, and no gap is given where it ends well below the cells' lowest transitions. The index is at 633 nm, from ε∞ in a finite field, with that spectrum's dispersion.", "check_against_measurements": {"summary": "Against measurements on dense films and bulk glasses of oxides and oxynitrides, this method's mean error, and its root-mean-square error in a change, were: density 1% low and 5% (45 cases); Young's modulus 18% low and 21% (29 cases); index 1% high and 3% (34 cases); dielectric constant κ 3% low and 37% (76 cases); Tauc gap 13% low and 23% (31 cases, and 1 with no value). Over amorphous materials of all sorts, they were 1% high and 2% for 50 bond lengths, and 1% high and 13% for 53 coordination numbers. No formation energy or thermal conductivity was compared.", "properties": {"density": {"bar": "met", "least_change_taken_as_resolved": "12%"}, "Young's modulus": {"bar": "missed, with an error in a change of 21% (23% among films), against a bar of 11% and 64% for predicting no change", "least_change_taken_as_resolved": "26%"}, "refractive index": {"bar": "missed, with an error in a change of 4.1% among films, against a bar of 3.5% and 19% for predicting no change", "least_change_taken_as_resolved": "7%"}, "dielectric constant κ": {"bar": "missed, with an error in a change of 37% (45% among films), against a bar of 15% and 90% for predicting no change", "least_change_taken_as_resolved": "57%"}, "Tauc gap": {"bar": "missed, with an error in a change of 23%, against a bar of 9% and 39% for predicting no change", "least_change_taken_as_resolved": "26%"}, "mean bond length": {"bar": "missed, with an error in a change of 2.7% among films, against a bar of 2% and 22% for predicting no change", "least_change_taken_as_resolved": "4%"}, "mean coordination number": {"bar": "missed, with an error in a change of 13% (15% among films), against a bar of 10% and 69% for predicting no change", "least_change_taken_as_resolved": "17%"}}}, "atoms_in_the_cell": {"Al": 13, "Hf": 24, "N": 9, "O": 54}, "density_g_per_cm3": 7.756, "youngs_modulus_gpa": 156.416, "mean_coordination": 5.622, "mean_bond_length_angstrom": 2.037, "formation_energy_ev_per_atom": -3.231, "static_dielectric_constant": 16.595, "refractive_index": 2.07, "tauc_gap_ev": 3.994, "bulk_modulus_gpa": 126.205, "shear_modulus_gpa": 60.465, "electronic_dielectric_constant": 4.134, "hse06_gap_between_levels_at_gamma_ev": 4.064, "failures": [], "structure_from_the_learned_potential": {"cubic_cell_side_angstrom": 10.653, "positions_angstrom": {"Al": [[3.993, 1.162, 1.421], [8.977, 2.11, 7.892], [0.561, 8.208, 8.189], [8.113, 6.031, 7.552], [1.289, 2.474, 2.096], [10.386, 1.574, 10.086], [5.314, 2.686, 10.127], [1.697, 0.2, 7.809], [8.58, 9.788, 8.52], [5.735, 1.343, 7.422], [1.978, 9.56, 5.497], [4.3, 9.606, 7.904], [9.01, 10.032, 0.718]], "Hf": [[7.292, 8.086, 2.59], [3.353, 8.534, 2.882], [6.699, 8.837, 5.84], [5.272, 6.057, 4.141], [5.625, 6.383, 9.488], [2.074, 4.94, 4.175], [10.41, 4.533, 10.425], [2.606, 3.041, 8.996], [7.795, 3.084, 5.441], [9.162, 2.463, 2.578], [0.868, 2.256, 5.435], [6.675, 0.779, 2.609], [3.298, 6.785, 6.739], [0.39, 5.113, 7.131], [5.162, 4.201, 6.943], [1.978, 6.766, 10.286], [3.638, 4.569, 1.108], [3.906, 1.209, 4.973], [0.144, 7.762, 2.659], [8.78, 7.061, 10.257], [1.991, 10.148, 0.133], [6.863, 4.824, 1.551], [5.71, 9.737, 10.366], [8.873, 6.002, 4.491]], "N": [[4.886, 8.297, 9.089], [9.726, 5.776, 8.741], [4.61, 2.701, 8.367], [5.601, 4.436, 10.628], [1.889, 4.627, 10.044], [2.106, 4.077, 2.331], [7.226, 6.121, 3.265], [10.46, 2.716, 0.956], [2.131, 0.725, 6.119]], "O": [[4.723, 1.306, 3.046], [9.814, 3.064, 9.096], [1.543, 3.462, 7.37], [0.293, 1.891, 3.528], [3.925, 9.986, 0.987], [3.079, 8.771, 6.752], [7.961, 7.181, 6.077], [7.737, 1.616, 4.142], [6.525, 9.689, 1.594], [5.69, 0.252, 8.808], [7.748, 9.904, 7.049], [6.815, 6.993, 0.622], [9.639, 2.189, 6.283], [1.284, 8.72, 4.05], [3.061, 10.476, 8.882], [1.579, 6.714, 8.184], [7.799, 9.697, 10.106], [4.087, 5.58, 8.151], [6.462, 4.602, 5.323], [0.696, 9.527, 7.06], [7.307, 2.309, 7.424], [2.726, 2.822, 4.641], [0.127, 6.022, 3.499], [3.747, 6.496, 0.468], [8.689, 5.185, 0.654], [3.127, 6.666, 3.604], [10.621, 10.602, 0.287], [9.15, 8.379, 1.309], [0.527, 4.2, 5.222], [9.362, 0.688, 8.813], [4.984, 4.723, 2.626], [1.532, 6.31, 5.875], [9.083, 7.945, 3.735], [2.2, 1.034, 1.61], [1.831, 8.491, 1.456], [5.384, 2.304, 5.848], [7.278, 2.88, 1.901], [5.674, 1.253, 0.587], [0.235, 6.54, 0.606], [5.17, 7.379, 5.822], [9.664, 8.473, 8.905], [1.316, 1.379, 9.213], [7.414, 7.178, 8.801], [8.618, 0.582, 1.899], [6.919, 9.63, 4.054], [6.602, 5.109, 7.955], [8.857, 3.972, 3.904], [3.87, 5.093, 5.53], [1.492, 8.64, 9.611], [5.094, 10.487, 6.465], [3.634, 2.592, 0.267], [9.025, 4.92, 6.367], [5.245, 7.822, 2.993], [3.427, 9.945, 4.269]]}}, "structure_relaxed_by_dft": {"cubic_cell_side_angstrom": 10.639, "positions_angstrom": {"Al": [[3.992, 1.154, 1.42], [8.964, 2.121, 7.891], [0.561, 8.196, 8.157], [8.11, 6.011, 7.558], [1.286, 2.462, 2.101], [10.37, 1.57, 10.073], [5.309, 2.676, 10.111], [1.695, 0.187, 7.792], [8.561, 9.773, 8.508], [5.734, 1.339, 7.413], [1.977, 9.552, 5.475], [4.297, 9.597, 7.887], [9.001, 10.021, 0.711]], "Hf": [[7.284, 8.073, 2.579], [3.352, 8.524, 2.869], [6.694, 8.819, 5.831], [5.256, 6.047, 4.142], [5.615, 6.357, 9.475], [2.052, 4.946, 4.172], [10.403, 4.537, 10.438], [2.602, 3.022, 8.989], [7.784, 3.074, 5.434], [9.15, 2.461, 2.572], [0.875, 2.261, 5.439], [6.671, 0.777, 2.606], [3.291, 6.781, 6.752], [0.388, 5.09, 7.141], [5.159, 4.193, 6.936], [1.984, 6.784, 10.278], [3.624, 4.562, 1.105], [3.904, 1.217, 4.959], [0.144, 7.747, 2.641], [8.759, 7.071, 10.245], [1.993, 10.144, 0.119], [6.851, 4.825, 1.566], [5.702, 9.704, 10.35], [8.872, 5.991, 4.499]], "N": [[4.845, 8.264, 9.064], [9.697, 5.766, 8.744], [4.604, 2.673, 8.348], [5.587, 4.429, 10.611], [1.9, 4.634, 10.033], [2.085, 4.077, 2.323], [7.211, 6.12, 3.284], [10.449, 2.705, 0.946], [2.141, 0.727, 6.109]], "O": [[4.722, 1.321, 3.039], [9.831, 3.072, 9.078], [1.557, 3.435, 7.349], [0.287, 1.898, 3.53], [3.923, 9.969, 0.987], [3.069, 8.769, 6.738], [7.967, 7.166, 6.081], [7.753, 1.608, 4.126], [6.518, 9.68, 1.588], [5.7, 0.221, 8.783], [7.729, 9.9, 7.038], [6.796, 6.987, 0.628], [9.63, 2.189, 6.282], [1.292, 8.712, 4.021], [3.072, 10.482, 8.863], [1.572, 6.697, 8.182], [7.791, 9.634, 10.095], [4.081, 5.552, 8.149], [6.45, 4.602, 5.323], [0.692, 9.513, 7.025], [7.296, 2.317, 7.42], [2.718, 2.831, 4.635], [0.145, 6.008, 3.488], [3.749, 6.497, 0.487], [8.68, 5.201, 0.678], [3.122, 6.656, 3.604], [10.613, 10.579, 0.284], [9.143, 8.375, 1.31], [0.503, 4.206, 5.23], [9.306, 0.699, 8.833], [4.973, 4.734, 2.617], [1.516, 6.312, 5.88], [9.075, 7.922, 3.725], [2.2, 1.025, 1.617], [1.837, 8.462, 1.426], [5.392, 2.303, 5.832], [7.261, 2.883, 1.894], [5.669, 1.237, 0.57], [0.238, 6.541, 0.605], [5.164, 7.375, 5.828], [9.653, 8.46, 8.875], [1.303, 1.358, 9.198], [7.395, 7.173, 8.785], [8.599, 0.6, 1.866], [6.921, 9.615, 4.048], [6.594, 5.094, 7.96], [8.824, 3.977, 3.891], [3.851, 5.1, 5.535], [1.491, 8.648, 9.57], [5.085, 10.478, 6.446], [3.628, 2.586, 0.268], [8.999, 4.896, 6.374], [5.237, 7.814, 2.991], [3.432, 9.937, 4.259]]}}, "run_times": ["melt and quench on the learned potential PET-MAD-S 1.6 (with VASP's single points, to correct its pressure), 6 runs (98 to 103 atoms): 7,847 to 13,121 s each on 4 vCPUs (AMD EPYC).", "r²SCAN+rVV10 relaxation in VASP, 6 runs (98 to 103 atoms): 243 to 602 s each on 16 vCPUs (AMD EPYC, Intel Xeon).", "r²SCAN response to a field in VASP, 4 runs (98 to 103 atoms): 795 to 2,200 s each on 16 vCPUs (AMD EPYC, Intel Xeon).", "r²SCAN+rVV10 force constants in VASP, 4 runs (98 to 103 atoms): 491 to 760 s each on 16 vCPUs (AMD EPYC, Intel Xeon).", "r²SCAN+rVV10 elastic constants in VASP, 6 runs (98 to 103 atoms): 1,029 to 1,811 s each on 16 vCPUs (AMD EPYC).", "HSE06 levels in VASP, 4 runs (98 to 103 atoms): 199 to 276 s each on 16 vCPUs (AMD EPYC).", "r²SCAN optical spectrum in VASP, 4 runs (98 to 103 atoms): 544 to 1,051 s each on 16 vCPUs (AMD EPYC, Intel Xeon)."]}